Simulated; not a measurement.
{"formula": "Sn3As2Te2S4", "space_group": "R-3m", "property": "Seebeck coefficient against doping and temperature", "of": {"carriers": "electrons"}, "method": {"name": "Boltzmann equation at a constant relaxation time, on HSE06's bands with spin–orbit coupling, as our own script fitted them to its levels and r²SCAN's", "program": "The DFT code and BoltzTraP2 26.3.1", "known_error": "In our tests on five undoped semimetals at 300 K, it had the wrong sign in two, and missed the measured coefficients by 8 to 79 μV/K, while it gave another, Fe₂VAl, a false gap of about 1 eV. In later tests with the DFT code on ScAs and WSi₂, whose bands overlap by over 1 eV, it had the right signs, and missed their small coefficients by up to 7 μV/K. In our tests on 16 doped crystals with gaps under 1 eV in r²SCAN, it missed 66 measured coefficients by 20 μV/K in the median, and nine in ten by under 70. Our checks add no k-points between the lines that a note describes, so a value can occasionally be off by several times what they show, above all where many bands cross near an edge, as in a supercell."}, "notes": ["Each mass is that of one parabolic band with as many electrons and the same conductivity or Seebeck coefficient. Those are of the electrons alone, and count the undoped crystal's own among them.", "The values without an axis are for grains of all orientations side by side.", "While one sign of carrier conducts, the coefficient depends on how the relaxation time changes with energy, and not on its length. The second set of values has scattering in proportion to the density of states, which in doped crystals missed measurements by more, nearly always falling short, and sometimes had the wrong sign.", "Doping only moves the Fermi level in the static crystal's bands, which is crude at 10²¹ per cm³. Phonon drag and polarons are left out, and whether the crystal can be so doped or so heated isn't calculated.", "The remaining notes are on the crystal's structure and ground state.", "The ground state's two gaps alone don't show whether spin–orbit coupling has inverted the bands."], "caution": "Some of these results are doubtful; see the notes after them.", "structure": {"cell": {"a": 3.999, "c": 59.01}, "sites": [["Sn", "3a", 0, 0, 0], ["Sn", "6c", 0, 0, 0.2751], ["As", "6c", 0, 0, 0.4461], ["Te", "6c", 0, 0, 0.1939], ["S", "6c", 0, 0, 0.0856], ["S", "6c", 0, 0, 0.3622]], "relaxed_in": "r²SCAN+rVV10", "starting_structure": "a calculated one, made by putting other elements into a structure from the Materials Project or the Crystallography Open Database and relaxing it with the learned potential PET-OMat"}, "values": {"net_doping_per_cm3": [1e+18, 1e+19, 1e+20, 1e+21], "seebeck_coefficient_microvolt_per_K": {"300 K": [-242, -121, -52, null], "600 K": [12, -161, -124, null], "900 K": [23, -52, -180, null]}, "seebeck_coefficient_with_scattering_by_density_of_states_microvolt_per_K": {"300 K": [-196, -49, -5, null], "600 K": [-134, -106, -23, null], "900 K": [-86, -91, -47, null]}, "seebeck_coefficient_by_axis_microvolt_per_K": {"a": {"300 K": [-247, -131, -55, null], "600 K": [12, -171, -119, null], "900 K": [19, -55, -170, null]}, "c": {"300 K": [-230, -92, -31, null], "600 K": [11, -128, -153, null], "900 K": [41, -37, -219, null]}}, "conductivity_over_relaxation_time_1e18_per_ohm_m_s": {"300 K": [0.15, 1.2, 7.5, null], "600 K": [0.72, 1.2, 7.4, null], "900 K": [2.3, 2.4, 7.2, null]}, "conductivity_over_relaxation_time_by_axis_1e18_per_ohm_m_s": {"a": {"300 K": [0.15, 1.3, 10, null], "600 K": [0.84, 1.4, 9.4, null], "900 K": [2.8, 2.9, 8.8, null]}, "c": {"300 K": [0.14, 0.94, 2.5, null], "600 K": [0.48, 0.76, 3.3, null], "900 K": [1.4, 1.5, 4.1, null]}}, "undoped_seebeck_coefficient_microvolt_per_K": {"300 K": 42, "600 K": 51, "900 K": 32}, "undoped_seebeck_coefficient_with_scattering_by_density_of_states_microvolt_per_K": {"300 K": -275, "600 K": -132, "900 K": -85}, "undoped_seebeck_coefficient_by_axis_microvolt_per_K": {"a": {"300 K": 77, "600 K": 53, "900 K": 28}, "c": {"300 K": -51, "600 K": 45, "900 K": 49}}, "undoped_conductivity_over_relaxation_time_1e18_per_ohm_m_s": {"300 K": 0.052, "600 K": 0.71, "900 K": 2.3}, "undoped_conductivity_over_relaxation_time_by_axis_1e18_per_ohm_m_s": {"a": {"300 K": 0.057, "600 K": 0.83, "900 K": 2.8}, "c": {"300 K": 0.043, "600 K": 0.47, "900 K": 1.4}}, "undoped_carriers_of_each_sign_per_cm3": {"300 K": 2e+17, "600 K": 3.6e+18, "900 K": 1.5e+19}, "fermi_level_above_the_conduction_band_bottom_eV": {"300 K": [-0.01, 0.08, 0.25, null], "600 K": [-0.02, 0.04, 0.23, null], "900 K": [0.0, 0.02, 0.19, null]}, "conductivity_mass_in_electron_masses": {"300 K": [0.2, 0.24, 0.38, null], "600 K": [0.27, 0.29, 0.38, null], "900 K": [0.34, 0.35, 0.4, null]}, "seebeck_mass_in_electron_masses": {"300 K": [0.17, 0.21, 0.38, null], "600 K": [0.26, 0.29, 0.51, null], "900 K": [0.43, 0.45, 0.64, null]}, "highest_power_factor_over_relaxation_time_1e10_W_per_m_K2_s": {"300 K": 9.4, "600 K": 31, "900 K": 53}, "doping_at_that_power_factor_per_cm3": {"300 K": 7e+20, "600 K": 7e+20, "900 K": 8e+20}, "seebeck_coefficient_at_that_power_factor_microvolt_per_K": {"300 K": -45, "600 K": -82, "900 K": -111}, "with_a_coefficient_of_at_least_100_microvolt_per_K": {"highest_power_factor_over_relaxation_time_1e10_W_per_m_K2_s": {"300 K": 1.8, "600 K": 28}, "doping_at_that_power_factor_per_cm3": {"300 K": 2e+19, "600 K": 4e+20}, "seebeck_coefficient_at_that_power_factor_microvolt_per_K": {"300 K": -100, "600 K": -101}}, "gap_of_these_bands_eV": 0.18}, "ground_state": {"method": "r²SCAN+rVV10", "program": "dft", "energy_above_hull_meV_per_atom": 87, "magnetic_order": "none"}, "notes_on_the_results": {"notes": ["The bands are r²SCAN's, corrected by a fit to HSE06's own levels at 35 k-points. Near the edges the fit misses a point that is left out of it by about 5 meV, on average.", "The bands have a gap of 0.18 eV, against a gap of 0.10 eV in r²SCAN with spin–orbit coupling.", "The sums count the calculated bands' states within 1.2 eV of the band edges, with BoltzTraP2's limit on the Fermi function's argument (fd._FD_XMAX) set to 60. For the second set, our script finds the mean squared velocity at each energy in bins of 0.005 meV, on up to eight randomly shifted k-meshes.", "BoltzTraP2 interpolated the bands from 1,737 k-points that symmetry leaves distinct, and misses further points near the edges by about 1 meV. The crystal's lattice planes lie up to 19.7 Å apart, so each k-point near a band edge was put on a line of 16 across the zone, at right angles to those planes. As a check, the sums were repeated with lines of half as many, and with a Fourier series that is smoother from one line to the next, and on a coarser mesh of the interpolated bands, each time with other random shifts. That changes the given tables of Seebeck coefficients and conductivities by 1% or less, with a coefficient's size taken as at least 86 μV/K and at most 500.", "The undoped crystal's own electrons and holes change the coefficient by 10 μV/K or more up to 10¹⁸ per cm³ at 300 K, up to 10¹⁹ at 600 K and up to 10²⁰ at 900 K, and the second set's often at heavier doping and lower temperature too. Those values, of which some even have their sign reversed, hang on the gap, and on giving electrons and holes the same relaxation time.", "The undoped values hang on the gap, and the coefficient above all on the assumption that electrons and holes have the same relaxation time. At 300, 600 and 900 K the two sets disagree even in its sign, so the bands alone don't settle it.", "A null Seebeck coefficient at one doping is where the Fermi level would lie over 0.5 eV beyond the gap, which wasn't calculated.", "The highest power factor is sought among the dopings of 10¹⁷ to 10²¹ per cm³ that give the coefficient the carriers' own sign, and leave the Fermi level within 0.5 eV of the gap. At 300 K it is still rising at one of those limits. At 300 and 600 K its coefficient is under 100 μV/K in size, so the carriers' own conduction of heat would leave a poor thermoelectric.", "The remaining notes are on the crystal's structure and ground state.", "In r²SCAN+rVV10, a gap as narrow as this crystal's is often half the real one, or less."]}, "run_times": {"this_property": ["r²SCAN single point, 2 runs (11 atoms): 7 s (49 k-points) and 14 s (196 k-points) on 4 vCPUs (AMD EPYC).", "r²SCAN single point with band energies (11 atoms, 100 k-points, bands at 64 k-points): 9 s on 16 vCPUs (AMD EPYC).", "r²SCAN single point with band energies, 5 runs (11 atoms, 100 k-points): from 10 s (bands at 38 k-points) to 16 s (bands at 29 k-points) on 4 vCPUs (AMD EPYC), summing to 66 s.", "r²SCAN+SOC single point with band energies, 8 runs (11 atoms, 100 k-points): from 6 s (bands at 3 k-points) to 56 s (bands at 99 k-points) on 16 vCPUs, summing to 2.7 min.", "Gaussian-process model of a hybrid's correction to the bands, 3 runs: 1 to 2 s each on 4 vCPUs (AMD EPYC), summing to 4 s.", "HSE06+SOC single point with band energies, 3 runs (11 atoms, 25 k-points, light settings): from 4.9 min (bands at 9 k-points) to 6.3 min (bands at 12 k-points) on 16 vCPUs (Intel Xeon), summing to 17 min.", "r²SCAN+SOC single point with band energies, 14 runs (11 atoms, 100 k-points): from 33 s to 1.7 min (both of those: bands at 106 k-points) on 16 vCPUs (Intel Xeon), summing to 14 min.", "BoltzTraP2, band interpolation and Boltzmann transport, 4 runs (11 atoms, 8 bands): from 52 s (877 irreducible k-points) to 1.8 min (1,737 irreducible k-points) on 4 vCPUs (AMD EPYC), summing to 5.6 min.", "Together these used 9.4 vCPU-hours."]}}